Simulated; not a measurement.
{"formula": "Sr2CaGa", "space_group": "P4/mmm", "property": "relaxed structure and formation energy", "method": {"name": "r²SCAN", "program": "dft", "known_error": "On alloys and other crystals with few anions or none in our tests, it missed measured formation enthalpies by 0.05 eV per atom and volumes by 1.5% on average. Its competing phases and elements may have used any of our builds. Put on one zero, their energies agreed within 0.13 meV per atom in nine of ten, but about one magnetic run in fifty ended in another state."}, "notes": ["A learned potential took the relaxation's first steps, and DFT finished it. No distortion of lower symmetry was looked for, except any that an order of spins or orbitals brings, so the crystal may be unstable against one.", "The hull is built from a list of measured and predicted phases of these elements, in the same method. Most of those were relaxed by a learned potential and then loosely by DFT, which in a few left the potential's cell as it was.", "The states at the Fermi level are averaged over about 0.1 eV.", "The formation energy is relative to fcc Sr (ferromagnetic in r²SCAN, unlike the real metal; the moments lower that metal by about 8 meV per Sr atom), fcc Ca and α-Ga.", "Our list of phases has no other structure of this formula, so none was compared."], "structure": {"cell": {"a": 3.945, "c": 9.977}, "sites": [["Sr", "2g", 0, 0, 0.315], ["Ca", "1c", 0.5, 0.5, 0], ["Ga", "1d", 0.5, 0.5, 0.5]], "relaxed_in": "r²SCAN", "before_relaxation": {"source": "a calculated one from the Alexandria database", "space_group": "P4/mmm", "cell": {"a": 3.96, "c": 9.84}, "sites": [["Sr", "2g", 0, 0, 0.3114], ["Ca", "1c", 0.5, 0.5, 0], ["Ga", "1d", 0.5, 0.5, 0.5]]}}, "values": {"formation_energy_eV_per_atom": -0.216, "energy_above_hull_meV_per_atom": 66, "cohesive_energy_eV_per_atom": 2.34, "band_gap_eV": 0.0, "states_at_fermi_level_per_eV_per_atom": 0.76, "unenhanced_sommerfeld_coefficient_mJ_per_K2_per_mol_of_atoms": 1.79, "density_g_per_cm3": 3.05, "volume_Å3_per_atom": 38.82, "magnetic_order": "none", "dimensions_of_bonding": 3, "is_polar": false, "nearest_neighbours_Å": {"Sr–Ga": 3.34, "Ca–Ca": 3.95}, "neighbours": {"Sr": "4 Ga at 3.34 Å, 5 Sr (1 at 3.69 and 4 at 3.95 Å) and 4 Ca at 4.20 Å", "Ca": "4 Ca at 3.95 Å and 8 Sr at 4.20 Å [cuboctahedron]", "Ga": "8 Sr at 3.34 Å [cube]"}, "shortest_distances_of_other_pairs_Å": {"Ga–Ga": 3.95}, "lowest_mixture_of_other_formulas": [{"formula": "Ca28Ga11", "space_group": "Imm2", "share_of_atoms": 0.348, "formation_energy_eV_per_atom": -0.362, "structure_is_from": "the Materials Project"}, {"formula": "Sr", "share_of_atoms": 0.327}, {"formula": "Sr8Ga7", "space_group": "P2_13", "share_of_atoms": 0.325, "formation_energy_eV_per_atom": -0.481, "structure_is_from": "the Materials Project"}], "energy_above_that_mixture_meV_per_atom": 66}, "notes_on_the_results": {"notes": ["No lower state came from starting with parallel or opposed spins."]}, "run_times": {"relaxation_and_ground_state": ["The learned potential PET-MAD, first guess at the structure, which DFT may not use (4 atoms): 13 s on 4 vCPUs (AMD EPYC).", "r²SCAN single point, 9 runs: from 4 s (4 atoms, 196 k-points, light settings) to 14 s (8 atoms, 128 k-points, spin-polarised, light settings) on 4 vCPUs (AMD EPYC), summing to 72 s.", "r²SCAN relaxation (4 atoms, 256 k-points, 5 steps): 12 s on 4 vCPUs (AMD EPYC).", "r²SCAN relaxation (4 atoms, 1,352 k-points, 5 steps): 12 s on 16 vCPUs (AMD EPYC).", "r²SCAN single point with band energies (4 atoms, 294 k-points, bands at 149 k-points): 11 s on 4 vCPUs (AMD EPYC).", "Together these used 10 vCPU-minutes."]}}